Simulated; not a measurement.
{"formula": "Y2FePdC", "space_group": "P4/mmm", "property": "relaxed structure and formation energy", "method": {"name": "r²SCAN", "program": "dft", "known_error": "On magnetic metals in our tests, it missed measured formation enthalpies by 0.08 eV per atom and volumes by 2% on average. Its competing phases and elements may have used any of our builds. Put on one zero, their energies agreed within 0.13 meV per atom in nine of ten, but about one magnetic run in fifty ended in another state."}, "notes": ["A learned potential took the relaxation's first steps, and DFT finished it. No distortion of lower symmetry was looked for, except any that an order of spins or orbitals brings, so the crystal may be unstable against one.", "The hull is built from a list of measured and predicted phases of these elements, in the same method. Most of those were relaxed by a learned potential and then loosely by DFT, which in a few left the potential's cell as it was.", "In our tests the cohesive energies of 22 transition metals missed by 0.4 eV per atom on average, and a compound carries its elements' errors in proportion.", "The states at the Fermi level are averaged over about 0.1 eV.", "Our list of phases has no other structure of this formula, so none was compared.", "r²SCAN puts the magnetic metals Cr, Fe and Co too low in energy beside many of their compounds, so one that has been made can seem unstable, most of all where that element is among its competing phases. In our tests, the formation energies of CoSb, Co₂P, Zr₂Co, HfCo₂, FeGe, FeSi and Cr₃Si lay about 0.1 to 0.2 eV per atom above measured ones, but those of Pt's alloys with Cr or Fe (CrPt₃, FePt, FePt₃ and Fe₃Pt) lay about as far below.", "r²SCAN can give a metal moments that are too large, or that the real one lacks, and can choose the wrong order."], "structure": {"cell": {"a": 4.959, "c": 3.69}, "sites": [["Y", "2e", 0, 0.5, 0.5], ["Fe", "1a", 0, 0, 0], ["Pd", "1c", 0.5, 0.5, 0], ["C", "1b", 0, 0, 0.5]], "relaxed_in": "r²SCAN", "before_relaxation": {"source": "a calculated one from the Alexandria database", "space_group": "P4/mmm", "cell": {"a": 4.975, "c": 3.638}, "sites": [["Y", "2e", 0, 0.5, 0.5], ["Fe", "1a", 0, 0, 0], ["Pd", "1c", 0.5, 0.5, 0], ["C", "1b", 0, 0, 0.5]]}}, "values": {"formation_energy_eV_per_atom": -0.514, "energy_above_hull_meV_per_atom": 40, "cohesive_energy_eV_per_atom": 5.44, "band_gap_eV": 0.0, "states_at_fermi_level_per_eV_per_atom": 0.58, "unenhanced_sommerfeld_coefficient_mJ_per_K2_per_mol_of_atoms": 1.37, "density_g_per_cm3": 6.44, "volume_Å3_per_atom": 18.15, "magnetic_order": "antiferromagnetic", "kind_of_order_is_decided_in_this_method": true, "net_moment_μB_per_formula_unit": 0.0, "dimensions_of_bonding": 3, "is_polar": false, "nearest_neighbours_Å": {"Fe–C": 1.85, "Y–C": 2.48, "Y–Pd": 3.09}, "neighbours": {"Y": "2 C at 2.48 Å (180° apart), 4 Fe at 3.09 Å, 4 Pd at 3.09 Å and 6 Y (4 at 3.51 and 2 at 3.69 Å)", "Fe": "2 C at 1.85 Å (180° apart), 8 Y at 3.09 Å and 4 Pd at 3.51 Å", "Pd": "8 Y at 3.09 Å and 4 Fe at 3.51 Å", "C": "2 Fe at 1.85 Å (180° apart) and 4 Y at 2.48 Å [CFe₂Y₄ octahedron]"}, "shortest_distances_of_other_pairs_Å": {"Fe–Fe": 3.69, "Pd–Pd": 3.69}, "lowest_mixture_of_other_formulas": [{"formula": "YPd", "space_group": "Cmcm", "share_of_atoms": 0.4, "formation_energy_eV_per_atom": -0.921, "structure_is_from": "the Materials Project"}, {"formula": "Y12Fe5C15", "space_group": "P-62m", "share_of_atoms": 0.356, "formation_energy_eV_per_atom": -0.403, "structure_is_from": "Alexandria"}, {"formula": "Fe", "share_of_atoms": 0.144}, {"formula": "Y2C", "space_group": "R-3m", "share_of_atoms": 0.1, "formation_energy_eV_per_atom": -0.418, "structure_is_from": "the Materials Project"}], "energy_above_that_mixture_meV_per_atom": 40}, "notes_on_the_results": {"notes": ["The formation energy is relative to hcp Y (ferromagnetic in r²SCAN, unlike the real metal; the moments lower that metal by about 40 meV per Y atom), ferromagnetic bcc Fe, fcc Pd (ferromagnetic in r²SCAN, unlike the real metal; the moments lower that metal by about 10 meV per Pd atom) and graphite."]}, "run_times": {"relaxation_and_ground_state": ["The learned potential PET-OMat, first guess at the structure, which DFT may not use (5 atoms): 10 s on 4 vCPUs (AMD EPYC).", "r²SCAN single point, 17 runs: from 6 s (5 atoms, 504 k-points, light settings) to 24 s (10 atoms, 252 k-points, spin-polarised, light settings) on 4 vCPUs (AMD EPYC), summing to 4.4 min.", "r²SCAN single point, 4 runs (spin-polarised): from 11 s (10 atoms, 490 k-points) to 22 s (20 atoms, 128 k-points, light settings) on 16 vCPUs (AMD EPYC), summing to 62 s.", "r²SCAN relaxation, 3 runs (5 atoms, spin-polarised): from 22 s (432 k-points, 5 steps) to 24 s (432 k-points, 6 steps) on 4 vCPUs (AMD EPYC), summing to 69 s.", "r²SCAN relaxation, 3 runs (spin-polarised): from 11 s (5 atoms, 900 k-points, 5 steps) to 15 s (10 atoms, 216 k-points, 5 steps) on 16 vCPUs (AMD EPYC), summing to 40 s.", "r²SCAN single point with band energies (10 atoms, 490 k-points, bands at 144 k-points, spin-polarised): 24 s on 16 vCPUs (AMD EPYC).", "Together these used 56 vCPU-minutes."]}}